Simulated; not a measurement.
{"material": "amorphous SiO₂/largely crystalline HfO₂ with an oxide layer of 50% Lu and 50% Nb", "family": "dipole layers between amorphous silica and largely crystalline hafnia", "design": {"dopant": "Nb", "codopant": "Lu", "share": 50}, "added_cations_1e14_per_cm2": {"Lu": 3.63, "Nb": 3.63}, "method": "Learned potentials made this structure. NEP89 quenched the two films, and PET-MAD relaxed them, and then, with every mass set to 25 u, melted the middle of the stack at 5000 K, held it at 3200 K for 4.5 ps, cooled it to 1400 K in 9 ps and then to 100 K, and relaxed it. r²SCAN at 500 eV (PAW, Γ point, dipole correction) then relaxed it for up to 12 steps, towards 0.12 eV/Å. Atoms tagged 0 stayed where the potentials put them, and those tagged 2 moved as one body. The undoped stacks' and crystalline oxides' values were calculated beforehand in the DFT code, with the same PAW files. A threshold shift is the vacuum step of a blank, which is the same stack with a layer of HfO₂, less this stack's.", "check_against_measurements": "This method missed its check: for six elements, differences between mean shifts were 0.32 V off, where 0.25 was allowed and predicting no change gives 0.44. That supports a large change's direction, and not its size. The other quantities are unchecked. No measured shift was compared for Lu. No measured shift was compared for Nb.", "limits": "There is no silicon channel, gate metal or fixed charge, and the layer was put at the interface by hand. The potentials have no explicit long-range electrostatics. PET-MAD's energies favour large dipoles more than r²SCAN's do, so it probably exaggerates differences between layers. The slab's free faces can set its gap. The melt's height is fixed by an assumed volume for each oxide, which the added thickness mostly repeats.", "note": "This is one small glass. Its step scatters from glass to glass by 0.6 to 1.2 V, depending on the layer, so only the mean of many is a prediction. A state's shares are as the DFT code divides it among the atoms, and another division would give other shares.", "zero_of_the_shifts": "The blank only adds HfO₂ to HfO₂, which should shift nothing, yet its vacuum step lies 0.26 ± 0.05 V from that of the stack with no layer, for an unknown cause. So the zero of these shifts is unsure by about that much, and those from the blank were mostly more negative than the measured ones.", "threshold_shift_of_all_cells_V": {"mean": 0.104, "standard_error": 0.074, "cells": 128, "mean_from_the_stack_with_no_layer": 0.369}, "r2SCAN": {"vacuum_step_hafnia_less_silica_eV": -1.647, "slab_gap_eV": 2.593, "highest_filled_state_shares": {"Si": 0.04, "O": 0.94, "Hf": 0.0, "Nb": 0.01, "Lu": 0.02}, "lowest_empty_state_shares": {"Si": 0.01, "O": 0.36, "Hf": 0.05, "Nb": 0.58, "Lu": 0.01}, "threshold_shift_V": 0.119, "largest_force_left_eV_per_angstrom": 0.097, "dopants": {"Lu": {"effective_coordination_number": 4.82, "oxygen_bond_angstrom": 2.19, "share_of_its_oxygens_on_Si": 0.4, "share_of_its_oxygens_on_Hf": 0.55}, "Nb": {"effective_coordination_number": 4.63, "oxygen_bond_angstrom": 1.922, "share_of_its_oxygens_on_Si": 0.24, "share_of_its_oxygens_on_Hf": 0.59}}, "Si_O_Si_bridges": 43, "oxygens_on_one_Si": 10, "O_O_bonds": 0}, "structure_from_the_learned_potentials": {"cell_angstrom": [10.5, 10.5, 29.0], "elements": "Si O O O O O O O O O Si O Si O O Si Si Si O O O O Si O O O O O Si O O Si O O O Si Si O O O O O O O O Si O Si O O Si Si Si O Si Si Si Si O O Si O O Si O O O Si O O Si O O O Hf Hf Hf O O Hf Hf O O O O Hf O O O Hf O O Hf O O O Hf O O Hf Hf Hf O Hf O O O O Hf O Hf O O O Hf Hf O O O O Hf O Hf O Hf O O O O Hf O O O O O O O Hf O O O O Hf Hf O O Nb Nb O O O O O O Lu O Lu O O Lu O Lu O O O O Nb Nb", "tags": "101111111000101100001001001001001111110001001000101111111000110011000111211211111111222211121212121221211221222221112122212122121222112111211222111111111111111111111111", "positions_angstrom": [[6.761, 4.489, 11.571], [1.604, 3.578, 8.516], [8.911, 1.801, 9.338], [2.246, 4.129, 11.178], [7.984, 5.507, 11.73], [8.11, 9.914, 9.952], [6.719, 10.28, 12.5], [5.667, 4.877, 10.412], [5.579, 9.395, 10.329], [5.848, 6.997, 8.879], [1.526, 3.075, 6.983], [8.261, 9.441, 5.252], [9.052, 2.567, 10.738], [1.726, 1.472, 6.918], [9.899, 7.079, 12.083], [0.61, 6.74, 13.098], [8.939, 3.014, 5.898], [4.393, 4.19, 6.925], [9.164, 0.213, 7.375], [5.529, 4.785, 5.867], [4.408, 1.289, 10.42], [5.599, 0.946, 6.081], [9.341, 0.075, 5.758], [9.648, 6.426, 15.586], [7.541, 5.536, 7.436], [2.897, 3.779, 6.32], [3.935, 2.703, 12.772], [0.413, 10.182, 5.496], [8.28, 0.438, 8.696], [1.956, 6.692, 12.153], [4.138, 5.215, 8.158], [7.196, 8.347, 5.884], [10.168, 3.709, 10.473], [7.486, 8.046, 11.6], [0.465, 0.049, 9.944], [0.595, 0.659, 11.451], [1.528, 9.479, 9.354], [0.972, 0.907, 18.047], [1.435, 9.415, 7.736], [3.192, 10.084, 5.847], [8.231, 4.339, 5.195], [0.85, 9.992, 12.551], [5.116, 2.912, 7.621], [6.744, 0.899, 8.41], [8.504, 6.826, 9.565], [7.1, 5.345, 5.877], [7.702, 2.66, 6.922], [7.386, 6.855, 8.38], [2.968, 9.779, 9.995], [7.171, 6.848, 5.196], [1.171, 4.154, 9.991], [4.804, 5.898, 9.458], [3.528, 1.532, 11.79], [7.58, 3.101, 11.267], [4.451, 10.319, 9.678], [8.531, 6.906, 11.2], [6.994, 9.529, 11.129], [1.708, 10.411, 6.479], [7.702, 8.119, 7.414], [9.097, 1.572, 5.106], [5.834, 5.722, 14.279], [3.835, 4.331, 18.273], [4.488, 10.1, 8.076], [6.295, 1.896, 7.219], [1.213, 8.079, 10.032], [1.92, 1.581, 11.466], [5.653, 8.899, 5.902], [4.717, 10.113, 6.467], [10.487, 3.394, 6.409], [1.045, 5.741, 9.681], [1.99, 6.752, 10.487], [3.594, 6.662, 10.214], [4.628, 5.98, 23.893], [1.686, 6.008, 19.978], [2.055, 1.907, 16.337], [6.066, 9.483, 22.367], [2.301, 4.084, 19.644], [6.216, 5.99, 20.329], [5.941, 0.625, 18.39], [7.365, 0.527, 19.815], [2.34, 7.906, 19.507], [0.863, 7.949, 14.234], [6.457, 2.472, 20.166], [1.2, 8.41, 17.855], [2.186, 5.982, 23.842], [0.816, 2.482, 22.361], [9.878, 9.482, 23.893], [4.952, 0.733, 22.075], [3.672, 2.471, 20.044], [10.004, 2.603, 18.193], [1.192, 3.771, 17.835], [10.2, 7.732, 22.079], [5.019, 9.237, 17.953], [4.953, 7.731, 22.08], [9.25, 8.173, 17.331], [10.202, 4.233, 22.077], [10.177, 9.727, 18.558], [2.186, 2.483, 23.835], [4.935, 9.567, 16.119], [8.732, 4.231, 23.47], [6.069, 2.482, 22.372], [7.493, 4.418, 19.776], [9.878, 5.982, 23.893], [7.321, 7.65, 19.773], [8.368, 6.124, 18.945], [4.952, 4.231, 22.079], [2.228, 0.73, 21.88], [0.711, 5.26, 13.827], [0.817, 5.983, 22.367], [2.186, 9.486, 23.84], [3.48, 4.23, 23.468], [7.437, 2.485, 23.849], [7.48, 4.228, 21.886], [3.39, 1.49, 17.782], [5.054, 2.553, 18.445], [0.382, 4.591, 15.812], [7.48, 0.738, 21.886], [8.656, 9.188, 19.746], [7.479, 7.732, 21.885], [4.627, 9.481, 23.891], [3.48, 0.73, 23.465], [3.489, 9.663, 19.404], [6.066, 5.981, 22.369], [6.665, 3.906, 18.019], [3.481, 7.73, 23.469], [7.436, 9.486, 23.84], [6.171, 9.378, 20.253], [2.23, 4.234, 21.881], [0.985, 9.537, 20.145], [8.731, 7.732, 23.469], [9.88, 2.481, 23.89], [10.2, 0.732, 22.075], [6.511, 7.853, 17.922], [8.067, 2.367, 14.627], [4.627, 2.48, 23.894], [1.074, 2.488, 20.166], [9.228, 3.628, 19.614], [2.416, 0.889, 19.641], [7.437, 5.983, 23.842], [9.215, 0.962, 19.177], [0.102, 2.346, 15.912], [2.229, 7.732, 21.885], [0.817, 9.482, 22.365], [8.732, 0.732, 23.47], [6.369, 7.223, 14.29], [5.582, 2.494, 16.299], [2.414, 9.676, 13.708], [7.225, 3.217, 16.102], [9.063, 4.205, 16.808], [3.741, 7.415, 18.135], [5.947, 4.714, 12.98], [8.296, 1.639, 17.029], [4.271, 5.552, 14.721], [2.316, 0.371, 15.132], [2.902, 4.437, 13.175], [3.684, 0.119, 12.685], [5.778, 9.253, 14.171], [3.604, 8.389, 14.025], [10.287, 9.957, 15.992], [7.935, 6.424, 16.884], [1.456, 6.244, 16.472], [3.491, 5.753, 16.738], [2.306, 3.711, 15.39], [6.771, 5.038, 15.493], [7.651, 10.104, 15.138], [9.748, 1.511, 11.804], [8.929, 0.775, 15.467], [0.245, 7.871, 16.179]]}, "structure_after_r2SCAN": {"cell_angstrom": [10.5, 10.5, 29.0], "elements": "Si O O O O O O O O O Si O Si O O Si Si Si O O O O Si O O O O O Si O O Si O O O Si Si O O O O O O O O Si O Si O O Si Si Si O Si Si Si Si O O Si O O Si O O O Si O O Si O O O Hf Hf Hf O O Hf Hf O O O O Hf O O O Hf O O Hf O O O Hf O O Hf Hf Hf O Hf O O O O Hf O Hf O O O Hf Hf O O O O Hf O Hf O Hf O O O O Hf O O O O O O O Hf O O O O Hf Hf O O Nb Nb O O O O O O Lu O Lu O O Lu O Lu O O O O Nb Nb", "tags": "101111111000101100001001001001001111110001001000101111111000110011000111211211111111222211121212121221211221222221112122212122121222112111211222111111111111111111111111", "positions_angstrom": [[6.72, 4.434, 11.477], [1.604, 3.578, 8.516], [8.922, 1.781, 9.352], [2.303, 4.038, 11.106], [7.893, 5.486, 11.753], [8.132, 9.869, 9.915], [6.751, 10.314, 12.422], [5.707, 4.808, 10.264], [5.588, 9.343, 10.306], [5.848, 6.997, 8.879], [1.526, 3.075, 6.983], [8.261, 9.441, 5.252], [9.068, 2.528, 10.757], [1.726, 1.472, 6.918], [9.859, 7.014, 12.003], [0.577, 6.6, 12.958], [8.939, 3.014, 5.898], [4.393, 4.19, 6.925], [9.164, 0.213, 7.375], [5.529, 4.785, 5.867], [4.385, 1.219, 10.427], [5.599, 0.946, 6.081], [9.341, 0.075, 5.758], [9.493, 6.232, 15.267], [7.541, 5.536, 7.436], [2.897, 3.779, 6.32], [4.01, 2.529, 12.82], [0.413, 10.182, 5.496], [8.28, 0.438, 8.696], [1.934, 6.672, 12.061], [4.138, 5.215, 8.158], [7.196, 8.347, 5.884], [10.192, 3.665, 10.512], [7.45, 8.029, 11.604], [0.522, 0.091, 9.911], [0.605, 0.595, 11.456], [1.53, 9.463, 9.34], [0.774, 0.727, 17.741], [1.435, 9.415, 7.736], [3.192, 10.084, 5.847], [8.231, 4.339, 5.195], [0.806, 9.822, 12.431], [5.116, 2.912, 7.621], [6.744, 0.899, 8.41], [8.483, 6.788, 9.57], [7.1, 5.345, 5.877], [7.702, 2.66, 6.922], [7.386, 6.855, 8.38], [2.979, 9.683, 10.0], [7.171, 6.848, 5.196], [1.176, 4.118, 9.982], [4.811, 5.893, 9.43], [3.566, 1.373, 11.841], [7.591, 3.07, 11.253], [4.447, 10.262, 9.674], [8.467, 6.864, 11.194], [7.01, 9.516, 11.08], [1.708, 10.411, 6.479], [7.702, 8.119, 7.414], [9.097, 1.572, 5.106], [5.707, 5.602, 14.131], [3.646, 4.128, 18.011], [4.488, 10.1, 8.076], [6.295, 1.896, 7.219], [1.174, 8.044, 9.951], [1.938, 1.492, 11.622], [5.653, 8.899, 5.902], [4.717, 10.113, 6.467], [10.487, 3.394, 6.409], [1.033, 5.698, 9.678], [1.988, 6.742, 10.416], [3.599, 6.653, 10.186], [4.401, 5.781, 23.548], [1.472, 5.808, 19.646], [1.863, 1.677, 16.059], [5.84, 9.284, 22.021], [2.081, 3.877, 19.33], [6.007, 5.802, 19.985], [5.759, 0.437, 18.065], [7.163, 0.321, 19.484], [2.125, 7.727, 19.232], [0.828, 7.795, 14.097], [6.237, 2.274, 19.846], [1.013, 8.227, 17.575], [1.96, 5.783, 23.496], [0.59, 2.283, 22.016], [9.652, 9.282, 23.547], [4.725, 0.534, 21.73], [3.451, 2.263, 19.747], [9.792, 2.418, 17.883], [1.002, 3.548, 17.519], [9.974, 7.533, 21.733], [4.81, 9.057, 17.687], [4.726, 7.532, 21.734], [9.045, 7.984, 17.047], [9.976, 4.034, 21.732], [9.961, 9.563, 18.224], [1.96, 2.283, 23.489], [4.744, 9.435, 15.859], [8.506, 4.031, 23.124], [5.843, 2.282, 22.026], [7.277, 4.227, 19.429], [9.652, 5.782, 23.547], [7.125, 7.448, 19.416], [8.139, 5.924, 18.577], [4.726, 4.031, 21.733], [2.001, 0.53, 21.534], [0.652, 5.099, 13.601], [0.591, 5.784, 22.021], [1.96, 9.286, 23.494], [3.253, 4.03, 23.122], [7.211, 2.285, 23.503], [7.254, 4.028, 21.54], [3.2, 1.26, 17.498], [4.848, 2.344, 18.146], [0.205, 4.376, 15.534], [7.253, 0.538, 21.54], [8.433, 9.013, 19.409], [7.252, 7.532, 21.54], [4.401, 9.282, 23.545], [3.254, 0.531, 23.119], [3.275, 9.471, 19.137], [5.84, 5.781, 22.023], [6.456, 3.67, 17.703], [3.255, 7.531, 23.123], [7.21, 9.286, 23.494], [5.946, 9.167, 19.9], [2.003, 4.034, 21.535], [0.759, 9.346, 19.826], [8.505, 7.532, 23.123], [9.654, 2.281, 23.544], [9.974, 0.532, 21.729], [6.293, 7.668, 17.587], [7.853, 2.124, 14.306], [4.401, 2.28, 23.548], [0.845, 2.29, 19.841], [9.02, 3.462, 19.284], [2.2, 0.689, 19.328], [7.211, 5.784, 23.496], [9.005, 0.783, 18.868], [-0.071, 2.116, 15.563], [2.003, 7.532, 21.539], [0.59, 9.283, 22.02], [8.506, 0.532, 23.124], [6.309, 7.075, 14.298], [5.38, 2.275, 15.982], [2.38, 9.405, 13.552], [7.042, 2.953, 15.796], [8.892, 3.975, 16.489], [3.54, 7.244, 17.881], [5.748, 4.688, 12.776], [8.13, 1.427, 16.707], [4.156, 5.439, 14.589], [2.177, 0.065, 14.976], [2.89, 4.234, 13.114], [3.736, -0.076, 12.658], [5.664, 9.133, 13.965], [3.587, 8.118, 13.785], [10.114, 9.769, 15.781], [7.715, 6.286, 16.496], [1.244, 6.017, 16.268], [3.289, 5.583, 16.542], [2.154, 3.5, 15.144], [6.645, 4.791, 15.22], [7.525, 9.848, 14.973], [9.759, 1.454, 11.819], [8.783, 0.569, 15.13], [0.064, 7.659, 15.95]]}, "run_times": ["melt and quench of 2 cells with the learned potential PET-MAD, 64 runs (168 atoms): 2,389 to 7,216 s each on 4 vCPUs (AMD EPYC, Intel Xeon).", "r²SCAN relaxation, 128 runs (168 atoms): 129 to 948 s each on 16 vCPUs (AMD EPYC, Intel Xeon).", "HSE06 single point, 4 runs (168 atoms): 418 to 875 s each on 16 vCPUs (AMD EPYC, Intel Xeon)."]}